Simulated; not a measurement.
{"formula": "Cu4Zr7S16", "space_group": "R3m", "property": "point defect", "of": {"defect": "N on S's site", "site": ["S", "3a", 0, 0, 0.4304]}, "method": {"name": "r²SCAN supercell at one k-point, searched from several starting structures in PBEsol, corrected for its size, and set against HSE06's band edges", "program": "VASP 6.6.1, with our DFT code for the band edges and the permittivity, and pydefect 0.10.1 for the correction", "known_error": "Twenty-four acceptors' levels were 0.26 eV from measured ones on average, and mostly too deep; formation energies were 0.5 eV off for Schottky and Frenkel pairs, nearly all in halides, and a like calculation of neutral oxygen vacancies was 0.8 eV off."}, "notes": ["N₂ is taken as no richer than at 1000 K and 1 bar, and all else is at 0 K.", "Only the nearest neighbours are listed, so longer bonds may be left out.", "The remaining notes are on the crystal's structure and ground state.", "r²SCAN puts Cu's and Ag's filled d levels too high, so such a compound's gap is typically 0.6 to 1.1 eV too narrow, and can close."], "values": {"host_band_gap_eV": 1.09, "stable_charges": [0, -1], "transition_levels": [{"charges": "0/-1", "above_valence_band_eV": 0.02, "below_conduction_band_eV": 1.07, "kind": "shallow acceptor"}], "formation_energy_with_fermi_level_at_valence_band_top_eV": {"+1": 2.35, "0": 1.73, "-1": 1.75}, "formation_energy_with_fermi_level_in_mid_gap_eV": 1.21, "growth_for_these_energies": {"favours_the_defect": "most", "chemical_potentials_from_elements_at_0_K_eV": {"N": -1.03, "S": -0.83}, "in_equilibrium_with": ["elemental Cu", "N₂ gas at 1000 K and 1 bar", "solid CuZr₂S₄ from the Materials Project"]}}, "structure": {"cell": {"a": 7.424, "c": 35.788}, "sites": [["Cu", "3a", 0, 0, 0], ["Cu", "3a", 0, 0, 0.119], ["Cu", "3a", 0, 0, 0.2866], ["Cu", "3a", 0, 0, 0.6202], ["Zr", "3a", 0, 0, 0.8099], ["Zr", "9b", 0.1616, 0.8384, 0.3891], ["Zr", "9b", 0.1676, 0.8324, 0.8931], ["S", "3a", 0, 0, 0.1845], ["S", "3a", 0, 0, 0.4304], ["S", "3a", 0, 0, 0.6838], ["S", "3a", 0, 0, 0.9341], ["S", "9b", 0.1612, 0.8388, 0.7658], ["S", "9b", 0.1678, 0.8322, 0.2642], ["S", "9b", 0.1694, 0.8306, 0.0176], ["S", "9b", 0.1743, 0.8257, 0.5178]], "relaxed_in": "r²SCAN", "starting_structure": "a guess, made by putting other elements into another crystal's structure, and relaxing or resizing it with learned potentials"}, "ground_state": {"method": "r²SCAN", "program": "our DFT code", "energy_above_hull_meV_per_atom": 0, "magnetic_order": "none"}, "notes_on_the_results": {"notes": ["Charges from +1 to −1 were calculated, in a supercell of 81 atoms whose images lie 12.7 Å apart. There, at one mean-value k-point, away from Γ, VASP relaxed twelve defect structures with PBEsol, and then, with r²SCAN, the best at each charge that the defect held. A relaxation stops, often at its first step in the second functional, once it is predicted to gain under 4 meV more in the first or 8 meV in the second, and that gain is counted. One that runs out of steps may have up to 50 meV left. The size correction (after Kumagai and Oba) uses a static permittivity of 18 to 30 by axis, from our DFT code's perturbation theory with r²SCAN. That functional gives this crystal a direct gap of only 0.46 eV, so the permittivity is a rough one, from a coarse k-mesh that avoids the points of high symmetry. Of three sites it is on the one that is lowest at a charge of −1, by 0.64 and 0.87 eV in PBEsol. Its other charges were started only there, and on another site its levels may differ. Of the eight sites that S has, only three were calculated.", "Aligned by the mean electrostatic potential, HSE06's valence-band top lies 0.50 eV below r²SCAN's, and its conduction-band bottom 0.13 eV above r²SCAN's, whose gap is 0.46 eV with the supercell's settings. Unless it is said below, a deep level stays put while those edges move, so its depth changes by that edge's shift.", "The level (0/−1) is shallow: no deeper state of its hole was found by a search that began in PBEsol, and a hydrogen-like model with a calculated band mass of 0.92 free-electron masses binds it by roughly 0.019 eV. No positive state was found to be stable in the gap (though the crossing (+1/−1) lies only 0.30 eV inside the valence band).", "At a charge of −1, it has 3 Zr at 2.05 Å, where S had 3 Zr at 2.55 Å, and lies 0.7 Å off the site.", "At a charge of +1 it or the atoms near it can rearrange, but the best such structure that was found misses being stable by 0.62 eV where it comes nearest: it has 1 S at 1.82 Å and 3 Zr at 2.12 to 2.33 Å, where S had 3 Zr at 2.55 Å, and lies 1.4 Å off the site, and one S atom has moved 0.7 Å off its site."]}, "run_times": {"this_property": ["Our DFT code, r²SCAN single point (27 atoms, 25 k-points): 12 s on 4 vCPUs (AMD EPYC).", "Our DFT code, HSE06 single point (27 atoms, 32 k-points): 97 s on 32 vCPUs (Intel Xeon).", "Our DFT code, r²SCAN single point with band energies (27 atoms, 32 k-points, bands at 4 k-points): 12 s on 4 vCPUs (AMD EPYC).", "Our DFT code, r²SCAN DFPT permittivity and Born charges with their ground state (27 atoms, 25 k-points): 15 min on 16 vCPUs (AMD EPYC).", "Our DFT code, r²SCAN DFPT Γ-point phonons with their ground state (27 atoms, 25 k-points): 4.1 h on 16 vCPUs (Intel Xeon).", "pydefect, finite-size charge corrections, 11 runs: 2 to 3 s each on 4 vCPUs (AMD EPYC), summing to 28 s.", "Its runs, timed or not, include those on the perfect crystal, and any on an element, but not those behind its hull of competing phases."]}}